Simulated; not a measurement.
{"formula": "Tl6MoBr12", "space_group": "P-1", "property": "relaxed structure and formation energy", "method": {"name": "r²SCAN+rVV10", "program": "our DFT code"}, "notes": ["The hull is built from a list of measured and predicted phases of these elements, in the same method. Most of those were relaxed by a learned potential and then loosely by DFT, which in a few left the potential's cell as it was.", "In our tests the cohesive energies of 22 transition metals missed by 0.4 eV per atom on average, and a compound carries its elements' errors in proportion.", "Without spin–orbit coupling, which lowers free atoms of Tl, Pb, Bi and Po, the cohesive energy is too high.", "A label such as Tl1 counts that element's sites, in the structure's order.", "Our list of phases has no other structure of this formula, so none was compared.", "Without a U, r²SCAN+rVV10 can turn an insulating oxide or halide with moments into a metal.", "r²SCAN+rVV10 can give a metal moments that are too large, or that the real one lacks, and can choose the wrong order."], "caution": "Some of these results are doubtful; see the notes after them.", "values": {"formation_energy_eV_per_atom": -0.753, "energy_above_hull_meV_per_atom": 79, "cohesive_energy_eV_per_atom": 2.75, "band_gap_eV": 0.0, "states_at_fermi_level_per_eV_per_atom": 0.21, "unenhanced_sommerfeld_coefficient_mJ_per_K2_per_mol_of_atoms": 0.49, "density_g_per_cm3": 6.18, "volume_Å3_per_atom": 32.28, "magnetic_order": "antiferromagnetic", "kind_of_order_is_decided_in_this_method": true, "net_moment_μB_per_formula_unit": 0.0, "formation_energy_with_spin_orbit_eV_per_atom": -0.705, "band_gap_with_spin_orbit_eV": 0.0, "states_at_fermi_level_with_spin_orbit_per_eV_per_atom": 0.23, "dimensions_of_bonding": 3, "is_polar": false, "nearest_neighbours_Å": {"Mo–Br": 2.5, "Tl–Br": 2.9}, "neighbours": {"Tl1": "6 Br at 2.90 to 3.21 Å", "Tl2": "8 Br at 3.18 to 3.61 Å", "Tl3": "8 Br at 3.14 to 3.68 Å [1 more Br at 4.00 Å]", "Mo": "6 Br (2 at 2.50, 2 at 2.52 and 2 at 2.56 Å) [MoBr₆ octahedron]", "Br1 and Br4": "1 Mo at 2.50 to 2.52 Å and 3 Tl at 3.15 to 3.68 Å", "Br2": "1 Mo at 2.56 Å and 3 Tl (1 at 3.21, 1 at 3.59 and 1 at 3.61 Å)", "Br3": "5 Tl (3 at 2.95 to 3.14 and 2 at 3.55 to 3.59 Å)", "Br5 and Br6": "4 Tl at 2.90 to 3.25 Å"}, "shortest_distances_of_other_pairs_Å": {"Tl–Tl": 3.95}, "lowest_mixture_of_other_formulas": [{"formula": "Tl2Br3", "space_group": "C2/c", "share_of_atoms": 0.526, "formation_energy_eV_per_atom": -0.826, "structure_is_from": "the Materials Project"}, {"formula": "Tl2MoBr6", "space_group": "P2_1/c", "share_of_atoms": 0.474, "formation_energy_eV_per_atom": -0.84, "structure_is_from": "OQMD"}], "energy_above_that_mixture_meV_per_atom": 79}, "structure": {"cell": {"a": 8.074, "b": 8.481, "c": 9.163, "alpha": 89.62, "beta": 86.42, "gamma": 78.32}, "sites": [["Tl", "2i", 0.1574, 0.6565, 0.3319], ["Tl", "2i", 0.2422, 0.1795, 0.4008], ["Tl", "2i", 0.3476, 0.3232, 0.8687], ["Mo", "1a", 0, 0, 0], ["Br", "2i", 0.0655, 0.6967, 0.0032], ["Br", "2i", 0.088, 0.005, 0.7272], ["Br", "2i", 0.1389, 0.5312, 0.6317], ["Br", "2i", 0.2969, 0.0014, 0.0634], ["Br", "2i", 0.4245, 0.4082, 0.1996], ["Br", "2i", 0.4289, 0.8125, 0.422]], "relaxed_in": "r²SCAN+rVV10", "before_relaxation": {"source": "a calculated one from the Alexandria database", "space_group": "R-3", "cell": {"a": 13.271, "c": 15.07}, "sites": [["Tl", "18f", 0.0422, 0.2748, 0.6044], ["Mo", "3a", 0, 0, 0], ["Br", "18f", 0.033, 0.2198, 0.3967], ["Br", "18f", 0.0796, 0.1792, 0.9048]]}}, "notes_on_the_results": {"notes": ["A learned potential took the first steps in at least one of the crystal's relaxations, and DFT finished the one that gave this structure. No distortion of lower symmetry was looked for, except any that an order of spins or orbitals brings, so the crystal may be unstable against one.", "The values with spin–orbit coupling rest on a further run, with no atom moved and the spins started along c. All the others leave it out. In our tests on six compounds, our DFT code and VASP differed by 0.01 eV per atom on average in the coupling's effect on the formation energy. The coupling's change in the states at the Fermi level is only rough, above all near a band's edge, since its tetrahedra aren't corrected for the bands' curvature. The states vary steeply with energy near the Fermi level, so their average can be far from the density at that level itself.", "The states at the Fermi level are averaged over about 0.1 eV. Its bands overlap so little that this average may be what gives it most of them, so they and the Sommerfeld coefficient are only rough.", "The crystal's relaxation began in space group R-3 with 19 atoms in the primitive cell, and didn't keep that symmetry.", "Through its 6 Br, Tl1 shares faces with 2 Tl, edges with 5 Tl and 1 Mo, and corners with 2 Tl (Tl–Br–Tl 144 to 152°). Through its 8 Br, Tl2 shares faces with 2 Tl, edges with 7 Tl and 1 Mo, and corners with 3 Tl and 1 Mo. Through its 8 Br, Tl3 shares edges with 9 Tl and 1 Mo, and corners with 3 Tl and 2 Mo. Through its 6 Br, Mo shares edges with 6 Tl, and corners with 6 Tl.", "The formation energy is relative to hcp Tl, bcc Mo and solid Br₂.", "Any gap is under 0.05 eV, as the valence and conduction bands touch or nearly do.", "With spin–orbit coupling any gap is at most 0.03 eV."], "on_the_method": {"known_error": "On compounds with a large volume per atom in our tests, it missed measured formation enthalpies by 0.06 eV per atom and volumes by 1.7% on average. Its competing phases and elements may have used any of our builds. Put on one zero, their energies agreed within 0.13 meV per atom in nine of ten, but about one magnetic run in fifty ended in another state."}}, "run_times": {"relaxation_and_ground_state": ["The learned potential PET-MAD, first guess at the structure, which DFT may not use (19 atoms): 12 s on 4 vCPUs (Intel Xeon).", "Our DFT code, r²SCAN+rVV10 single point, 20 runs: from 4 s (19 atoms, 54 k-points, light settings) to 1.8 min (76 atoms, 16 k-points, spin-polarised, light settings) on 16 vCPUs, summing to 6.2 min.", "Our DFT code, r²SCAN+rVV10 relaxation, 11 runs (spin-polarised): from 11 s (19 atoms, 3×3×3 k-mesh, 7 steps) to 11 min (38 atoms, 80 k-points, 29 steps) on 16 vCPUs, summing to 16 min.", "Our DFT code, r²SCAN+rVV10 single point, 2 runs (19 atoms, 48 k-points, spin-polarised, light settings): 1.9 to 2.1 min each on 4 vCPUs (Intel Xeon).", "Our DFT code, r²SCAN+rVV10 single point, 16 runs (38 atoms, spin-polarised): from 42 s (24 k-points, light settings) to 14 min (216 k-points) on 16 vCPUs (Intel Xeon), summing to 61 min.", "Our DFT code, r²SCAN+rVV10 relaxation, 4 runs (38 atoms, spin-polarised): from 2.3 min (32 k-points, 2 steps) to 9.8 min (32 k-points, 12 steps) on 16 vCPUs (Intel Xeon), summing to 20 min.", "Our DFT code, r²SCAN+rVV10 single point with band energies, 2 runs (38 atoms, 72 k-points, spin-polarised): 3.7 min (bands at 132 k-points) and 5.6 min (bands at 68 k-points) on 16 vCPUs (Intel Xeon).", "Our DFT code, r²SCAN+rVV10 single point with density of states (38 atoms, 24 k-points, 192-point k-mesh for the density of states, spin-polarised): 5.0 min on 16 vCPUs (Intel Xeon).", "Our DFT code, r²SCAN+rVV10+SOC single point with density of states (38 atoms, 24 k-points, 192-point k-mesh for the density of states): 85 min on 16 vCPUs (Intel Xeon).", "Our DFT code, r²SCAN+rVV10+SOC single point with band energies (38 atoms, 24 k-points, bands at 15 k-points): 42 min on 16 vCPUs (Intel Xeon).", "Together these used 66 vCPU-hours."]}}